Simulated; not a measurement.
{"formula": "LiAgHgBr4", "space_group": "Imma", "property": "electric field gradients and quadrupole couplings", "method": {"name": "r²SCAN+rVV10", "program": "dft", "known_error": "These runs use's own PAW data, which differ from the ground state's."}, "notes": ["The gradients are for atoms at rest. Vzz is the tensor's principal value of largest size. A coupling is the size of eQVzz/h, for the isotope's tabulated quadrupole moment Q (Stone, IAEA, INDC(NDS)-0833, 2021). A site's number counts its element's sites in the structure's order.", "Spin–orbit coupling is left out, which can move the gradients at and beside Hg. In our tests it moved some heavy elements' by next to nothing, and Bi's in Bi₂Se₃ by over half.", "We haven't compared a gradient at Hg with measurement, so the known error doesn't cover it.", "The remaining notes are on the crystal's structure and ground state.", "r²SCAN+rVV10 puts Cu's and Ag's filled d levels too high, so such a compound's gap is typically 1 to 2 eV too narrow, and can close."], "caution": "Some of these results are doubtful; see the notes after them.", "values": {"sites": {"Li": {"Vzz_1e21_V_per_m2": 0.022, "asymmetry": 0.82, "isotope": "7Li", "quadrupole_coupling_size_MHz": 0.021, "highest_NQR_line_MHz": 0.012}, "Ag": {"Vzz_1e21_V_per_m2": -1.46, "asymmetry": 0.97}, "Hg": {"Vzz_1e21_V_per_m2": 1.64, "asymmetry": 0.38, "Vzz_axis": "along b", "isotope": "201Hg", "quadrupole_coupling_size_MHz": 15.4, "highest_NQR_line_MHz": 7.88}, "Br1": {"Vzz_1e21_V_per_m2": 28.3, "asymmetry": 0.09, "isotope": "79Br", "quadrupole_coupling_size_MHz": 211, "highest_NQR_line_MHz": 106}, "Br2": {"Vzz_1e21_V_per_m2": 29.3, "asymmetry": 0.1, "isotope": "79Br", "quadrupole_coupling_size_MHz": 218, "highest_NQR_line_MHz": 109}}}, "structure": {"cell": {"a": 8.048, "b": 8.205, "c": 11.514}, "sites": [["Li", "4a", 0, 0, 0], ["Ag", "4c", 0.25, 0.25, 0.25], ["Hg", "4e", 0, 0.25, 0.6276], ["Br", "8h", 0, 0.0106, 0.2364], ["Br", "8i", 0.23, 0.25, 0.0037]], "relaxed_in": "r²SCAN+rVV10", "starting_structure": "a calculated one from the Alexandria database"}, "ground_state": {"method": "r²SCAN+rVV10", "program": "dft", "energy_above_hull_meV_per_atom": 29, "magnetic_order": "none"}, "notes_on_the_results": {"notes": ["Where the asymmetry is near 1, Vzz's sign and axis say little."]}, "run_times": {"this_property": ["r²SCAN+rVV10 single point with electric field gradients (14 atoms, 5×5×5 k-mesh): 21 s on 4 vCPUs (Intel Xeon)."]}}